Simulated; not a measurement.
{"formula": "MgBr2", "space_group": "P-3m1", "property": "relaxed structure and ground state", "method": {"name": "optB86b-vdW", "program": "VASP 6.6.1", "in_general": "The crystal is relaxed with density functional theory in VASP, a plane-wave PAW code, using optB86b-vdW, a nonlocal van der Waals functional, with spin. DFT starts from a learned potential's guess (PET-MAD or PET-OMat) where that lies near the starting structure, and from the starting structure too where the guess goes far. A few collinear magnetic orders are tried wherever a moment survives, and the relaxation keeps the starting symmetry unless such an order lowers it. All this is at 0 K, for perfectly ordered crystals, without zero-point energy, spin–orbit coupling or a Hubbard U. VASP gives the energies, forces and stresses, and our own optimiser moves the atoms and the cell, with the stress corrected for the finite cutoff."}, "structure": {"cell": {"a": 3.841, "c": 6.261}, "sites": [["Mg", "1a", 0, 0, 0], ["Br", "2d", "1/3", "2/3", 0.2414]], "relaxed_in": "optB86b-vdW", "starting_structure": "a calculated one from the Materials Project", "before_relaxation": {"space_group": "P-3m1", "cell": {"a": 3.857, "c": 6.402}, "sites": [["Mg", "1a", 0, 0, 0], ["Br", "2d", "1/3", "2/3", 0.2335]]}}, "values": {"volume_Å3_per_atom": 26.66, "density_g_per_cm3": 3.82, "formation_energy_eV_per_atom": -1.548, "band_gap_eV": 4.23, "least_direct_gap_eV": 4.23, "magnetic_order": "none"}, "measured": ["Measured at an unlisted temperature: a = 3.810 Å and c = 6.260 Å (Wyckoff, Crystal Structures, volume 1, 1963; COD 9009107). The relaxed volume is 1.6% larger. Only the cell is compared, since that entry's coordinates are uncertain."], "notes_on_the_results": {"notes": ["Relaxed MgBr₂: space group P-3m1, 3 atoms in the primitive cell, 26.66 Å³ per atom, 3.82 g/cm³", "Neighbours: Mg has 6 Br at 2.68 Å [MgBr₆ octahedron]. Br has 3 Mg at 2.68 Å. The shortest Mg–Mg distance is 3.84 Å.", "The strongest bonds, judged by their lengths, form layers, and the shortest contact between those is Br–Br at 3.93 Å.", "Formation energy: −1.548 eV per atom, from hcp Mg (space group P6_3/mmc) and solid Br₂ (space group Cmce).", "Magnetism: no moments survive from a start with parallel spins.", "Band gap (optB86b-vdW): 4.23 eV, direct, at Γ."]}, "run_times": {"this_calculation": ["VASP, optB86b-vdW single point (3 atoms, 75 k-points, spin-polarised, light settings): 14 s on 16 vCPUs (Intel Xeon).", "The learned potential PET-OMat, finite-difference Hessian to precondition DFT's relaxation, 2 runs (3 atoms): 10 to 11 s each on 4 vCPUs (AMD EPYC).", "VASP, optB86b-vdW relaxation, 2 runs (3 atoms): 42 s (288 k-points, 3 steps) and 57 s (75 k-points, 5 steps) on 16 vCPUs (Intel Xeon).", "VASP, optB86b-vdW single point with band energies (3 atoms, 144 k-points, bands at 129 k-points): 23 s on 16 vCPUs (AMD EPYC).", "Together these used 38 vCPU-minutes."]}}